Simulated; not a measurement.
{"formula": "La11Cu4Al9", "space_group": "Cmmm", "property": "orbital make-up of the electronic states", "method": {"name": "r²SCAN, with Löwdin's projections of the states", "program": "our DFT code", "known_error": "In our tests on 61 crystals, our DFT code and VASP agreed within 0.05 eV on a centre and 1 point on a share nine times in ten, but another choice of orbitals often changes a share by 10 to 60% of itself, and typically moves a centre by 0.1 eV, or by 0.3 for an early metal's d and 0.7 for a metal's p."}, "notes": ["Our DFT code projects the states on free atoms' orbitals, made orthogonal by Löwdin's method, and our own script averages over energy, so counts and shares are approximate.", "A shell's centre is the mean energy of the middle 80% of its filled states, over all its element's atoms, and its marks are the means around their 10% and 90% points. Its count includes its share of the bonds, so a formally empty shell has one too.", "Energies are from the Fermi level, and states are counted down to −12 eV, or −17 for La 5d and Al 3p. A shell may have gaps between its marks, so its centre is a mean and needn't be a level. Weight in a distant band can pull a mark far out, and the centre too.", "Densities of states are of both spins, and are converged to about 5%, except beside narrow peaks and in dips. Those at the Fermi level are averaged over about 0.1 eV, so beside a steep edge they take in its tail.", "The rest of the states lies in shells that aren't named, such as most elements' outer s, or in no orbital, as between the atoms. Most metals' empty p shells aren't projected on, so their neighbours' counts and shares take in part of that weight.", "The d shell of La is wide enough to take in part of the neighbours' states, so its weight in the filled states and at the Fermi level can be too high.", "The f shell of La is empty in the free atom, so its count is mixed in from other states, and its weight in the filled states and at the Fermi level depends much on the projection."], "structure": {"cell": {"a": 14.54, "b": 21.867, "c": 3.829}, "sites": [["La", "2a", 0, 0, 0], ["La", "4g", 0.3093, 0, 0], ["La", "4i", 0, 0.1629, 0], ["La", "4i", 0, 0.3735, 0], ["La", "8p", 0.2335, 0.1779, 0], ["Cu", "8q", 0.1576, 0.3968, 0.5], ["Al", "2c", 0.5, 0, 0.5], ["Al", "8q", 0.0979, 0.2709, 0.5], ["Al", "8q", 0.1543, 0.0683, 0.5]], "relaxed_in": "r²SCAN", "starting_structure": "a calculated one from the Alexandria database"}, "values": {"filled_shells": {"La 5d": {"electrons_per_atom": 2.3, "centre_eV": -1.93, "lower_mark_eV": -4.8, "upper_mark_eV": -0.3}, "La 4f": {"electrons_per_atom": 0.2, "centre_eV": -1.21, "lower_mark_eV": -3.6, "upper_mark_eV": -0.2}, "Cu 3d": {"electrons_per_atom": 9.6, "centre_eV": -3.44, "lower_mark_eV": -3.7, "upper_mark_eV": -3.1}, "Al 3p": {"electrons_per_atom": 2.1, "centre_eV": -1.65, "lower_mark_eV": -4.1, "upper_mark_eV": -0.4}}, "states_at_the_fermi_level_per_eV_per_atom": 0.6, "mean_states_per_eV_per_atom_in_ranges_from_the_fermi_level": {"−1.5 to 0 eV": 0.73, "−0.3 to 0 eV": 0.61, "0 to 0.3 eV": 0.58, "0 to 1.5 eV": 0.88}, "shares_at_the_fermi_level_percent": {"La 5d": 57, "Al 3p": 23, "La 4f": 7, "Cu 3d": 2, "the rest": 11}, "states_at_the_fermi_level_per_eV_per_atom_of_its_element": {"La 5d": 0.74, "La 4f": 0.093, "Cu 3d": 0.082, "Al 3p": 0.36}}, "ground_state": {"method": "r²SCAN", "program": "our DFT code", "energy_above_hull_meV_per_atom": 48, "magnetic_order": "none"}, "notes_on_the_results": {"notes": ["Within 1.5 eV of the Fermi level the density of states, per eV and atom and averaged over about 0.1 eV, is highest (1.39) at the upper end of that range. Within 1.5 eV of the Fermi level it is lowest (0.58) at +0.20 eV."]}, "run_times": {"this_property": ["Our DFT code, r²SCAN single point with density of states (24 atoms, 81 k-points, 612-point k-mesh for the density of states): 2.4 min on 16 vCPUs (Intel Xeon)."]}}